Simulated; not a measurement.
{"formula": "CaAg2Zn2", "space_group": "I4/mmm", "property": "relaxed structure and formation energy", "method": {"name": "r²SCAN", "program": "dft", "known_error": "On alloys and other crystals with few anions or none in our tests, it missed measured formation enthalpies by 0.05 eV per atom and volumes by 1.5% on average. Its competing phases and elements may have used any of our builds. Put on one zero, their energies agreed within 0.13 meV per atom in nine of ten, but about one magnetic run in fifty ended in another state."}, "notes": ["A learned potential took the relaxation's first steps, and DFT finished it. No distortion of lower symmetry was looked for, except any that an order of spins or orbitals brings, so the crystal may be unstable against one.", "The hull is built from a list of measured and predicted phases of these elements, in the same method. Most of those were relaxed by a learned potential and then loosely by DFT, which in a few left the potential's cell as it was.", "In our tests the cohesive energies of 22 transition metals missed by 0.4 eV per atom on average, and a compound carries its elements' errors in proportion.", "The states at the Fermi level are averaged over about 0.1 eV.", "A label such as Ag1 counts that element's sites, in the structure's order.", "The formation energy is relative to fcc Ca, fcc Ag and hcp Zn.", "Our list of phases has no other structure of this formula, so none was compared."], "values": {"formation_energy_eV_per_atom": -0.189, "energy_above_hull_meV_per_atom": 58, "cohesive_energy_eV_per_atom": 2.34, "band_gap_eV": 0.0, "states_at_fermi_level_per_eV_per_atom": 0.43, "unenhanced_sommerfeld_coefficient_mJ_per_K2_per_mol_of_atoms": 1.02, "density_g_per_cm3": 6.36, "volume_Å3_per_atom": 20.19, "magnetic_order": "none", "dimensions_of_bonding": 3, "is_polar": false, "nearest_neighbours_Å": {"Ag–Zn": 2.54, "Ca–Zn": 3.23}, "neighbours": {"Ca": "8 Zn (4 at 3.23 and 4 at 3.55 Å) and 8 Ag (4 at 3.23 and 4 at 3.56 Å)", "Ag1": "4 Zn at 2.64 Å, 4 Ag at 2.97 Å and 4 Ca at 3.56 Å", "Ag2": "5 Zn (1 at 2.54 and 4 at 2.63 Å) and 4 Ca at 3.23 Å", "Zn1": "4 Ag at 2.63 Å, 4 Zn at 2.97 Å and 4 Ca at 3.55 Å [distorted cuboctahedron]", "Zn2": "5 Ag (1 at 2.54 and 4 at 2.64 Å), 1 Zn at 3.22 Å and 4 Ca at 3.23 Å"}, "lowest_mixture_of_other_formulas": [{"formula": "CaAg2Zn3", "space_group": "P6/mmm", "share_of_atoms": 0.8, "formation_energy_eV_per_atom": -0.238, "structure_is_from": "Alexandria"}, {"formula": "CaAg2", "space_group": "Imma", "share_of_atoms": 0.2, "formation_energy_eV_per_atom": -0.28, "structure_is_from": "the Materials Project"}], "energy_above_that_mixture_meV_per_atom": 58}, "structure": {"cell": {"a": 4.194, "c": 22.949}, "sites": [["Ca", "4e", 0, 0, 0.1254], ["Ag", "4c", 0, 0.5, 0], ["Ag", "4e", 0, 0, 0.3192], ["Zn", "4d", 0, 0.5, 0.25], ["Zn", "4e", 0, 0, 0.4299]], "relaxed_in": "r²SCAN", "before_relaxation": {"source": "a calculated one from the Alexandria database", "space_group": "I4/mmm", "cell": {"a": 4.315, "c": 22.601}, "sites": [["Ca", "4e", 0, 0, 0.1238], ["Ag", "4c", 0, 0.5, 0], ["Ag", "4e", 0, 0, 0.3188], ["Zn", "4d", 0, 0.5, 0.25], ["Zn", "4e", 0, 0, 0.4313]]}}, "notes_on_the_results": {"notes": ["No lower state came from starting with parallel spins."]}, "run_times": {"relaxation_and_ground_state": ["The learned potential PET-MAD, first guess at the structure, which DFT may not use (10 atoms): 10 s on 4 vCPUs (AMD EPYC).", "r²SCAN single point, 5 runs (10 atoms): from 9 s (144 k-points, light settings) to 26 s (576 k-points) on 4 vCPUs (Intel Xeon), summing to 80 s.", "r²SCAN relaxation (10 atoms, 243 k-points, 5 steps): 11 s on 16 vCPUs (Intel Xeon).", "r²SCAN single point with band energies (10 atoms, 256 k-points, bands at 106 k-points): 13 s on 16 vCPUs (Intel Xeon).", "Together these used 12 vCPU-minutes."]}}